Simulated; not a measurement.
{"formula": "CsAg2CeF8", "space_group": "I422", "property": "magnetic ground state among collinear orders", "method": {"name": "r²SCAN", "program": "dft", "known_error": "On oxides and halides that come out as metals without a U in our tests, it told rightly whether a magnet has a net moment or is an antiferromagnet in 25 of 44, and gave moments to 32 of 38 that have no magnetic order. Its competing phases and elements may have used any of our builds. Put on one zero, their energies agreed within 0.13 meV per atom in nine of ten, but about one magnetic run in fifty ended in another state."}, "notes": ["The moments are spins alone, and a site's is that within a sphere whose radius is about 0.4 of its atom's shortest bond.", "r²SCAN leaves the 4f electron of trivalent Ce at the Fermi level, which can make an insulator a metal. A partly filled 4f shell has several states in r²SCAN, and a calculation can end in one that is up to 0.1 eV per atom above the lowest.", "Without a U, r²SCAN can turn an insulating oxide or halide with moments into a metal.", "r²SCAN can give a metal moments that are too large, or that the real one lacks, and can choose the wrong order."], "caution": "Some of these results are doubtful; see the notes after them.", "structure": {"cell": {"a": 6.237, "c": 10.766}, "sites": [["Cs", "2a", 0, 0, 0], ["Ag", "4d", 0, 0.5, 0.25], ["Ce", "2b", 0, 0, 0.5], ["F", "16k", 0.1345, 0.2739, 0.6167]], "relaxed_in": "r²SCAN", "starting_structure": "a calculated one, made by putting other elements into a structure from the Materials Project or the Crystallography Open Database and relaxing it with the learned potential PET-OMat"}, "values": {"magnetic_order": "ferromagnetic", "kind_of_order_is_decided_in_this_method": false, "net_moment_μB_per_formula_unit": 1.0, "magnetisation_T": 0.056, "site_moments_μB": {"Ag": 0.32, "F": 0.04}, "spin_polarisation_at_fermi_level_percent": -100, "whole_band_gap_of_the_insulating_spin_eV": 1.5, "list_of_orders": [{"order": "parallel spins", "energy_meV_per_magnetic_atom": 0}, {"order": "spins opposed in all of the Ag–Ag pairs at 4.41 Å and none at 5.38 Å", "energy_meV_per_magnetic_atom": 2.1}, {"order": "spins opposed in all of the Ag–Ag pairs at 4.41 Å and all at 5.38 Å", "energy_meV_per_magnetic_atom": 5.8}, {"order": "spins opposed in half of the Ag–Ag pairs at 4.41 Å and none at 5.38 Å", "energy_meV_per_magnetic_atom": 6.2}]}, "ground_state": {"method": "r²SCAN", "program": "dft", "energy_above_hull_meV_per_atom": 46}, "notes_on_the_results": {"notes": ["By their coarse meshes of k-points, the list's energies can be several meV off.", "The polarisation is averaged over about 0.1 eV, and is negative since it favours the minority spin.", "The magnetic order is undecided, since the lowest states are too close to rank with confidence. One of them has opposed spins and no net moment, and the values are for another.", "This is the lowest state found from eight collinear starts. The list's distances and energies, per Ag, are from rougher runs with fewer k-points, on the structure relaxed from parallel spins. With the full k-points, and relaxed only where that promised a gain, the best other state lies 2.0 meV per Ag higher. The list leaves out further states, from +6.3 up.", "The ground state's Fermi level lies about 0.1 eV above a gap of about 0.5 eV, with 1 electron between them for every 12 atoms, and about 0.1 eV below a gap of about 0.7 eV, with 1 hole between them for every 12 atoms. It is a half-metal, with its gap in the majority spin."]}}